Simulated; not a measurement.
{"material": "amorphous SiO₂/largely crystalline HfO₂ with an oxide layer of 50% Nd and 50% Sc, at 3.6×10¹⁴ cations/cm²", "family": "thinner and thicker dipole layers between amorphous silica and largely crystalline hafnia", "design": {"dopant": "Sc", "codopant": "Nd", "share": 50, "cations": 4}, "added_cations_1e14_per_cm2": {"Nd": 1.81, "Sc": 1.81}, "method": "Learned potentials made this structure. NEP89 quenched the two films, and PET-MAD relaxed them, and then, with every mass set to 25 u, melted the middle of the stack at 5000 K, held it at 3200 K for 4.5 ps, cooled it to 1400 K in 9 ps and then to 100 K, and relaxed it. r²SCAN in our DFT code at 500 eV (PAW, Γ point, dipole correction) then relaxed it for up to 12 steps, towards 0.12 eV/Å. Atoms tagged 0 stayed where the potentials put them, and those tagged 2 moved as one body. The undoped stacks' and crystalline oxides' values were calculated beforehand in our DFT code, with the same PAW files. A threshold shift is the vacuum step of a blank, which is the same stack with a layer of HfO₂, less this stack's. The learned potential is poor for open 4f shells, so it melted La in place of Nd, and only the DFT relaxation tells the two apart. There Nd is trivalent, with its 4f electrons held in the core, so their levels are left out of the gap. The blank's layer has as many cations as this one. What HSE06 adds to the blank is taken from a blank with eight. No cell was tested for whether bonds still join the silica to the hafnia.", "check_against_measurements": "At this dose the method failed its check. With La, Al and Y, mean shifts from the blank were 0.165 V off, where predicting no shift gives 0.166, though the three came out in the measured order. From the stack with no layer, which wasn't the check's zero, they were 0.05 V off. The measured values were interpolated or scaled from other doses, and the other elements and quantities are unchecked at this one. No measured shift was compared for Nd. Measured with Sc alone, in other stacks: −0.05 V for a whole film of its oxide, with fixed charge taken out (Adachi et al., ECS Transactions 11(4), 157, 2007).", "limits": "There is no silicon channel, gate metal or fixed charge, and the layer was put at the interface by hand. The potentials have no explicit long-range electrostatics. PET-MAD's energies favour large dipoles more than r²SCAN's do, so it probably exaggerates differences between layers. The slab's free faces can set its gap. The melt's height is fixed by an assumed volume for each oxide, which the added thickness mostly repeats.", "note": "This is one small glass. Its step scatters from glass to glass by 0.6 to 1.2 V, depending on the layer, so only the mean of many is a prediction. A state's shares are as our DFT code divides it among the atoms, and another division would give other shares.", "caution": "Some of these results are doubtful; see the notes after them.", "zero_of_the_shifts": "The blank only adds HfO₂ to HfO₂, which should shift nothing, yet its vacuum step lies 0.21 ± 0.05 V from that of the stack with no layer, for an unknown cause. So the zero of these shifts is unsure by about that much, and those from the blank were mostly more negative than the measured ones.", "threshold_shift_of_all_cells_V": {"mean": -0.239, "standard_error": 0.07, "cells": 127, "mean_from_the_stack_with_no_layer": -0.028}, "r2SCAN": {"vacuum_step_hafnia_less_silica_eV": 0.742, "slab_gap_eV": 3.466, "highest_filled_state_shares": {"O": 0.95, "Si": 0.0, "Hf": 0.04, "Sc": 0.0, "Nd": 0.0}, "lowest_empty_state_shares": {"O": 0.71, "Si": 0.27, "Hf": 0.0, "Sc": 0.0, "Nd": 0.02}, "threshold_shift_V": -2.607, "largest_force_left_eV_per_angstrom": 0.071, "dopants": {"Nd": {"effective_coordination_number": 5.47, "oxygen_bond_angstrom": 2.386, "share_of_its_oxygens_on_Si": 0.18, "share_of_its_oxygens_on_Hf": 0.82}, "Sc": {"effective_coordination_number": 5.46, "oxygen_bond_angstrom": 2.082, "share_of_its_oxygens_on_Si": 0.0, "share_of_its_oxygens_on_Hf": 1.0}}, "Si_O_Si_bridges": 48, "oxygens_on_one_Si": 0, "O_O_bonds": 0}, "structure_from_the_learned_potentials": {"cell_angstrom": [10.5, 10.5, 28.0], "elements": "O Si O O Si Si O O O O O Si O Si O Si O O Si O O O O Si Si O Si O Si O Si O O O Si Si O O Si O O O Si O Si O Si Si Si O O O Si Si O O O Si O O O O O O O Si O O O O O O O O O Hf Hf O O O O O O O O Hf O O O O O O O Hf O O O O O O Hf Hf O O O O Hf O Hf Hf O O O Hf Hf O O O O Hf O O O Hf O Hf O O O Hf Hf Hf O Hf O Hf O Hf Hf Hf Hf O O Hf O Sc O O Sc O O O Nd Nd", "tags": "1000001100100110001011011011110010101011100100010011000011100010000010102122111222221221122212122111122111111221111212211121222222222211112211111111111111", "positions_angstrom": [[8.437, 9.428, 9.682], [5.124, 1.172, 6.274], [5.323, 3.706, 8.612], [8.865, 1.651, 5.977], [7.66, 2.62, 6.496], [10.136, 1.412, 6.948], [7.771, 1.335, 12.402], [3.717, 0.46, 10.382], [8.237, 4.099, 6.244], [4.528, 6.225, 8.618], [0.376, 8.421, 12.342], [8.641, 9.618, 8.104], [7.549, 8.554, 5.253], [3.529, 0.961, 11.896], [3.104, 2.511, 11.959], [0.167, 6.698, 8.639], [8.772, 8.165, 7.402], [3.753, 8.69, 9.08], [2.832, 9.977, 9.445], [9.89, 0.076, 7.826], [9.893, 4.297, 10.233], [5.009, 0.91, 12.592], [0.75, 8.021, 7.842], [9.815, 7.365, 11.631], [1.018, 9.891, 11.895], [2.434, 0.303, 8.138], [7.334, 8.673, 10.602], [8.262, 7.811, 11.63], [2.336, 3.519, 10.962], [3.3, 4.36, 10.012], [5.025, 7.752, 8.663], [9.002, 6.321, 5.434], [6.181, 1.779, 10.349], [10.246, 2.674, 7.976], [9.286, 1.659, 11.924], [6.013, 2.256, 8.809], [10.364, 0.48, 12.254], [3.163, 4.462, 7.215], [10.292, 2.846, 9.565], [1.436, 4.504, 11.912], [6.511, 9.784, 11.402], [3.552, 1.296, 5.894], [1.809, 5.321, 6.913], [2.425, 10.448, 12.609], [9.44, 5.14, 6.462], [1.423, 5.681, 8.466], [2.34, 0.419, 6.528], [10.301, 4.464, 11.811], [8.935, 7.883, 5.794], [7.305, 10.165, 7.38], [1.48, 9.682, 10.34], [9.736, 3.12, 12.548], [4.047, 4.688, 8.607], [1.264, 8.144, 6.293], [5.156, 1.198, 7.912], [0.493, 4.634, 6.192], [6.257, 7.838, 9.737], [6.39, 0.862, 11.678], [9.317, 1.784, 10.302], [9.471, 5.82, 7.94], [0.996, 1.225, 6.123], [10.416, 8.448, 5.39], [9.889, 5.921, 12.423], [2.024, 6.709, 6.047], [6.22, 2.295, 5.784], [6.49, 9.203, 6.332], [7.465, 2.416, 8.1], [5.609, 8.139, 7.187], [10.33, 7.127, 10.132], [2.268, 9.375, 6.006], [1.324, 2.599, 10.076], [5.518, 10.246, 5.597], [4.419, 5.043, 22.697], [5.82, 6.736, 17.299], [6.903, 10.292, 20.93], [8.378, 3.292, 22.316], [9.637, 6.818, 18.641], [5.48, 8.578, 19.101], [7.848, 10.397, 16.978], [1.654, 3.289, 20.931], [4.421, 8.541, 22.694], [6.9, 3.293, 20.934], [9.626, 3.301, 20.729], [4.422, 1.542, 22.694], [2.616, 1.642, 15.26], [5.788, 5.043, 21.224], [4.379, 10.294, 20.737], [2.95, 1.586, 18.779], [8.415, 5.239, 18.335], [1.654, 6.789, 20.933], [1.979, 1.537, 22.744], [9.673, 1.544, 22.683], [0.22, 10.378, 17.063], [0.54, 5.04, 21.216], [2.969, 8.398, 18.62], [7.233, 8.543, 22.745], [1.978, 5.037, 22.746], [0.271, 1.57, 19.013], [5.513, 1.604, 15.367], [5.505, 1.575, 19.026], [4.054, 3.008, 15.414], [0.543, 8.538, 21.214], [4.375, 6.794, 20.738], [5.585, 4.949, 19.092], [8.244, 1.52, 18.839], [2.811, 3.416, 17.042], [6.641, 1.487, 17.234], [3.313, 6.48, 16.632], [9.292, 10.306, 18.503], [0.544, 1.538, 21.213], [7.234, 1.541, 22.744], [0.492, 6.759, 17.077], [0.275, 8.596, 19.069], [1.443, 8.706, 17.223], [4.081, 3.342, 18.726], [1.979, 8.54, 22.744], [3.025, 5.119, 18.952], [6.902, 6.792, 20.934], [1.656, 10.29, 20.928], [4.996, 6.536, 15.301], [0.307, 3.303, 17.056], [5.797, 8.408, 15.371], [9.672, 5.044, 22.69], [9.404, 3.212, 18.514], [9.674, 8.541, 22.685], [8.379, 6.79, 22.318], [4.374, 3.298, 20.739], [9.626, 6.793, 20.729], [7.232, 5.042, 22.747], [3.124, 3.288, 22.323], [8.38, 10.291, 22.314], [5.791, 1.542, 21.223], [9.629, 10.293, 20.729], [3.126, 10.288, 22.32], [3.788, 4.793, 14.567], [6.769, 4.83, 17.251], [0.295, 5.003, 19.128], [4.238, 6.774, 18.601], [3.126, 6.788, 22.323], [5.792, 8.543, 21.222], [4.043, 10.25, 18.684], [5.282, 10.278, 17.155], [5.288, 3.392, 17.095], [1.582, 1.603, 17.224], [6.527, 5.268, 15.34], [6.616, 8.728, 17.234], [2.744, 10.302, 17.065], [8.356, 8.313, 18.299], [1.576, 5.0, 17.571], [3.824, 7.474, 13.879], [7.895, 3.126, 17.012], [1.807, 8.579, 15.274], [1.98, 6.572, 14.357], [4.03, 9.959, 15.031]]}, "structure_after_r2SCAN": {"cell_angstrom": [10.5, 10.5, 28.0], "elements": "O Si O O Si Si O O O O O Si O Si O Si O O Si O O O O Si Si O Si O Si O Si O O O Si Si O O Si O O O Si O Si O Si Si Si O O O Si Si O O O Si O O O O O O O Si O O O O O O O O O Hf Hf O O O O O O O O Hf O O O O O O O Hf O O O O O O Hf Hf O O O O Hf O Hf Hf O O O Hf Hf O O O O Hf O O O Hf O Hf O O O Hf Hf Hf O Hf O Hf O Hf Hf Hf Hf O O Hf O Sc O O Sc O O O Nd Nd", "tags": "1000001100100110001011011011110010101011100100010011000011100010000010102122111222221221122212122111122111111221111212211121222222222211112211111111111111", "positions_angstrom": [[8.433, 9.425, 9.673], [5.124, 1.172, 6.274], [5.323, 3.706, 8.612], [8.865, 1.651, 5.977], [7.66, 2.62, 6.496], [10.136, 1.412, 6.948], [7.774, 1.325, 12.389], [3.71, 0.474, 10.367], [8.237, 4.099, 6.244], [4.528, 6.225, 8.618], [0.403, 8.381, 12.334], [8.641, 9.618, 8.104], [7.549, 8.554, 5.253], [3.522, 0.962, 11.89], [3.122, 2.519, 11.94], [0.167, 6.698, 8.639], [8.772, 8.165, 7.402], [3.753, 8.69, 9.08], [2.828, 9.974, 9.456], [9.89, 0.076, 7.826], [9.891, 4.278, 10.23], [5.001, 0.895, 12.574], [0.75, 8.021, 7.842], [9.815, 7.347, 11.637], [1.031, 9.864, 11.909], [2.434, 0.303, 8.138], [7.333, 8.669, 10.602], [8.267, 7.817, 11.625], [2.339, 3.523, 10.958], [3.3, 4.364, 10.002], [5.025, 7.752, 8.663], [9.002, 6.321, 5.434], [6.18, 1.786, 10.345], [10.246, 2.674, 7.976], [9.297, 1.632, 11.931], [6.013, 2.256, 8.809], [10.356, 0.435, 12.241], [3.163, 4.462, 7.215], [10.301, 2.829, 9.576], [1.433, 4.513, 11.885], [6.5, 9.792, 11.367], [3.552, 1.296, 5.894], [1.809, 5.321, 6.913], [2.429, 10.449, 12.59], [9.44, 5.14, 6.462], [1.423, 5.681, 8.466], [2.34, 0.419, 6.528], [10.3, 4.448, 11.814], [8.935, 7.883, 5.794], [7.305, 10.165, 7.38], [1.481, 9.665, 10.34], [9.761, 3.091, 12.54], [4.047, 4.688, 8.607], [1.264, 8.144, 6.293], [5.156, 1.198, 7.912], [0.493, 4.634, 6.192], [6.267, 7.834, 9.719], [6.39, 0.862, 11.681], [9.339, 1.754, 10.302], [9.471, 5.82, 7.94], [0.996, 1.225, 6.123], [10.416, 8.448, 5.39], [9.87, 5.901, 12.406], [2.024, 6.709, 6.047], [6.22, 2.295, 5.784], [6.49, 9.203, 6.332], [7.465, 2.416, 8.1], [5.609, 8.139, 7.187], [10.316, 7.123, 10.123], [2.268, 9.375, 6.006], [1.343, 2.599, 10.054], [5.518, 10.246, 5.597], [4.531, 5.184, 22.548], [5.94, 6.877, 17.134], [7.015, 10.433, 20.78], [8.49, 3.434, 22.167], [9.767, 6.96, 18.493], [5.602, 8.723, 18.943], [7.969, 10.546, 16.827], [1.765, 3.43, 20.781], [4.533, 8.682, 22.544], [7.012, 3.435, 20.784], [9.738, 3.442, 20.58], [4.533, 1.683, 22.544], [2.767, 1.768, 15.079], [5.9, 5.184, 21.074], [4.49, 10.436, 20.587], [3.064, 1.734, 18.642], [8.539, 5.396, 18.146], [1.765, 6.93, 20.783], [2.091, 1.678, 22.594], [9.785, 1.686, 22.533], [0.335, 10.523, 16.905], [0.652, 5.181, 21.066], [3.095, 8.528, 18.459], [7.345, 8.685, 22.595], [2.09, 5.178, 22.596], [0.382, 1.699, 18.855], [5.618, 1.742, 15.194], [5.619, 1.718, 18.872], [4.169, 3.157, 15.259], [0.655, 8.68, 21.064], [4.487, 6.936, 20.589], [5.706, 5.094, 18.932], [8.354, 1.658, 18.69], [2.92, 3.542, 16.884], [6.761, 1.629, 17.095], [3.45, 6.672, 16.421], [9.417, 10.451, 18.357], [0.655, 1.68, 21.063], [7.346, 1.683, 22.594], [0.641, 6.894, 16.915], [0.398, 8.74, 18.906], [1.564, 8.855, 17.079], [4.201, 3.488, 18.576], [2.091, 8.682, 22.595], [3.143, 5.273, 18.764], [7.014, 6.933, 20.785], [1.768, 10.431, 20.778], [5.169, 6.728, 15.124], [0.41, 3.424, 16.924], [5.963, 8.583, 15.225], [9.784, 5.186, 22.54], [9.505, 3.356, 18.374], [9.785, 8.682, 22.535], [8.491, 6.932, 22.168], [4.485, 3.439, 20.589], [9.738, 6.934, 20.579], [7.343, 5.183, 22.598], [3.236, 3.429, 22.173], [8.492, 10.432, 22.165], [5.902, 1.683, 21.073], [9.741, 10.434, 20.579], [3.238, 10.43, 22.171], [3.878, 4.952, 14.405], [6.885, 4.973, 17.086], [0.404, 5.143, 18.97], [4.367, 6.918, 18.451], [3.237, 6.93, 22.173], [5.903, 8.684, 21.072], [4.168, 10.391, 18.547], [5.395, 10.427, 17.002], [5.403, 3.536, 16.935], [1.699, 1.738, 17.104], [6.67, 5.421, 15.164], [6.747, 8.874, 17.093], [2.859, 10.454, 16.942], [8.49, 8.449, 18.132], [1.673, 5.122, 17.417], [4.01, 7.684, 13.701], [8.006, 3.27, 16.865], [1.94, 8.784, 15.128], [2.19, 6.745, 14.314], [4.151, 10.126, 14.969]]}, "notes_on_the_results": {"known_limit": "Where our DFT code holds a lanthanide's 4f shell in the core, it uses pslibrary's PAW files with an added f projector. That projector was set by agreement with VASP, so a repeat in VASP isn't wholly independent. "}, "run_times": ["melt and quench of 2 cells with the learned potential PET-MAD, 64 runs (154 atoms): 2,997 to 4,966 s each on 4 vCPUs (AMD EPYC, Intel Xeon).", "r²SCAN relaxation in our DFT code, 128 runs (154 atoms): 98 to 805 s each on 16 vCPUs (AMD EPYC, Intel Xeon).", "HSE06 single point in our DFT code, 4 runs (154 atoms): 372 to 585 s each on 16 vCPUs (AMD EPYC)."]}